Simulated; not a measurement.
{"formula": "CsSeS", "space_group": "P-1", "property": "refractive index and optical absorption", "method": {"name": "r²SCAN+rVV10 by independent particles, moved to HSE06's gap, without excitons, local fields, phonons or spin–orbit coupling", "program": "dft", "known_error": "In our tests on 54 crystals with direct gaps over 1.2 eV, it missed the refractive index measured below the gap by 3% on average, while Abbe numbers were about a quarter too high, and absorption near the edge was often only half the measured."}, "notes": ["Local fields, which are strong in a molecule or a molecular ion, would lower the index most along its bonds, and can halve the birefringence.", "The onsets share the error of HSE06's gap. In our tests on 150 semiconductors to which it gave 1 to 4 eV, HSE06 missed the measured gap by 0.3 eV on average, and was up to about 1 eV too narrow in ionic ones.", "Coordinates of k are in the reciprocal axes of the conventional cell."], "caution": "Some of these results are doubtful; see the notes after them.", "structure": {"cell": {"a": 4.704, "b": 6.181, "c": 7.709, "alpha": 75.32, "beta": 86.18, "gamma": 76.79}, "sites": [["Cs", "2i", 0.087, 0.3105, 0.2925], ["Se", "2i", 0.3175, 0.0642, 0.8796], ["S", "2i", 0.4665, 0.7306, 0.341]], "relaxed_in": "r²SCAN+rVV10", "starting_structure": "a calculated one from the Alexandria database"}, "values": {"refractive_index_at_long_wavelengths": 2.15, "electronic_permittivity": 4.64, "refractive_index_at_589_nm": 2.29, "refractive_index_at_589_nm_by_polarisation": {"at 29° from b": 1.86, "at 3° from a": 2.13, "at 39° from c": 2.78}, "birefringence_at_long_wavelengths": 0.691, "birefringence_at_589_nm": 0.916, "abbe_number": null, "onset_of_direct_absorption_at_1_per_μm_eV": 1.81, "onset_above_band_gap_eV": 0.17, "onset_of_direct_absorption_at_10_per_μm_eV": 3.04, "direct_absorption_at_589_nm_per_μm": 2.3, "efficiency_of_an_ideal_solar_cell_0.5_μm_thick_by_direct_absorption_percent": 22.3}, "ground_state": {"method": "r²SCAN+rVV10", "program": "dft", "energy_above_hull_meV_per_atom": 49, "magnetic_order": "none"}, "notes_on_the_results": {"notes": ["Every transition is moved up by 0.73 eV, which makes the least direct gap 1.79 eV, as in HSE06. The band gap in HSE06 is 1.64 eV, and without phonons nothing is absorbed between the two.", "The transition across r²SCAN+rVV10's least direct gap, at the zone-boundary point k = (0, 0.5, 0), is weak: its Kane energy 2|p|²/m is 0.14 eV, as a mean over polarisations. The first transition at that point whose mean Kane energy is 1 eV or more lies 2.52 eV higher.", "Some polarisation reaches 1 per μm at 1.79 eV, and at 2.01 eV all of them do, a spread of 0.22 eV. The first polarisation lies at 32° from b and the last at 34° from b, 66° apart.", "Up to 9 eV, the mean ε₂, smoothed by 0.1 eV, has 6 peaks, of which the lowest in energy and the most prominent are 0.60 at 2.0 eV, 4.9 at 3.4 eV, 2.7 at 4.4 eV and 5.1 at 6.8 eV.", "Light of 589 nm lies above the direct gap, so the index there is the real part of a complex one, which we haven't tested and which can change fast with the wavelength. The mean index rises by 0.0404 from 656 to 486 nm, for an Abbe number of 32.0, which doesn't count, since the crystal absorbs at or near those wavelengths.", "Sunlight (AM1.5G) offers 24.4 mA/cm² above the band gap of 1.64 eV, of which a film 500 nm thick on a mirror, with no reflection at its front, absorbs 18.2 by direct transitions. With only the radiative loss of a perfect absorber with that gap, a film's efficiency would be 22.3%.", "The remaining notes are on the crystal's structure and ground state.", "At its size, the gap in r²SCAN+rVV10 is typically 20 to 40% too narrow, by our tests, and can be under half the real one."]}, "run_times": {"this_property": ["HSE06 single point with band energies (6 atoms, 72 k-points, bands at 6 k-points): 16 s on 16 vCPUs (Intel Xeon).", "r²SCAN+rVV10 single point with independent-particle optics (6 atoms, 160 k-points, 68 bands, k·p interpolation between the k-points): 68 s on 4 vCPUs (Intel Xeon).", "r²SCAN+rVV10 single point with independent-particle optics (6 atoms, 160 k-points, 1 k-point for the optics, 11 empty bands): 49 s on 4 vCPUs (Intel Xeon).", "Together these used 12 vCPU-minutes."]}}